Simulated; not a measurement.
{"formula": "Ni2NbSn", "space_group": "Fm-3m", "property": "relaxed structure and ground state", "method": {"name": "revPBE+D3", "program": "dft", "in_general": "The crystal is relaxed with density functional theory in a plane-wave PAW code, using revPBE+D3, with spin. That is revPBE, a GGA functional, with the D3(BJ) correction for dispersion forces. DFT starts from a learned potential's guess (PET-MAD or PET-OMat) where that lies near the starting structure, and from the starting structure too where the guess goes far. A few collinear magnetic orders are tried wherever a moment survives, and the relaxation keeps the starting symmetry unless such an order lowers it. All this is at 0 K, for perfectly ordered crystals, without zero-point energy, spin–orbit coupling or a Hubbard U."}, "values": {"volume_Å3_per_atom": 14.17, "density_g_per_cm3": 9.64, "formation_energy_eV_per_atom": -0.264, "band_gap_eV": 0.0, "magnetic_order": "none"}, "structure": {"cell": {"a": 6.097}, "sites": [["Ni", "8c", 0.25, 0.25, 0.25], ["Nb", "4a", 0, 0, 0], ["Sn", "4b", 0.5, 0.5, 0.5]], "relaxed_in": "revPBE+D3", "starting_structure": "a measured one from the Crystallography Open Database", "before_relaxation": {"space_group": "Fm-3m", "cell": {"a": 6.179}, "sites": [["Ni", "8c", 0.25, 0.25, 0.25], ["Nb", "4a", 0, 0, 0], ["Sn", "4b", 0.5, 0.5, 0.5]]}}, "measured": ["Measured at an unlisted temperature: a = 6.179 Å (Wernick et al., Materials Letters 2, 90, 1983; COD 1539316). The relaxed volume is 3.9% smaller."], "notes_on_the_results": {"notes": ["Relaxed Ni₂NbSn: space group Fm-3m, 4 atoms in the primitive cell, 14.17 Å³ per atom, 9.64 g/cm³", "Neighbours: Ni has 4 Nb at 2.64 Å, 4 Sn at 2.64 Å and 6 Ni at 3.05 Å. Nb has 8 Ni at 2.64 Å and 6 Sn at 3.05 Å. Sn has 8 Ni at 2.64 Å and 6 Nb at 3.05 Å.", "Formation energy: −0.264 eV per atom, from ferromagnetic fcc Ni (space group Fm-3m), bcc Nb (space group Im-3m) and white Sn (space group I4_1/amd; revPBE+D3 puts this form 96 meV per atom lower than grey Sn).", "Magnetism: no moments. No lower state came from starting with parallel or opposed spins.", "Band gap (revPBE+D3): none, so it is a metal. The density of states at the Fermi level, averaged over about 0.1 eV, is 0.58 per eV per atom."]}, "run_times": {"this_calculation": ["revPBE+D3 single point, 7 runs: from 3 s (4 atoms, 6×6×6 k-mesh, spin-polarised) to 8 s (8 atoms, 256 k-points, spin-polarised, light settings) on 4 vCPUs (Intel Xeon), summing to 40 s.", "revPBE+D3 relaxation, 2 runs (4 atoms): 7 s (9×9×9 k-mesh, 5 steps) and 10 s (16×16×16 k-mesh, 4 steps) on 4 vCPUs (Intel Xeon).", "revPBE+D3 single point with band energies (4 atoms, 9×9×9 k-mesh, bands at 132 k-points): 8 s on 4 vCPUs (Intel Xeon).", "s-dftd3, D3 dispersion energies at several volumes (4 atoms): 1 s on 4 vCPUs (Intel Xeon).", "Together these used 4.4 vCPU-minutes."]}}